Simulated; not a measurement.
{"formula": "MgO", "space_group": "P6_3mc", "property": "lattice thermal conductivity", "of": {"temperature_K": 600}, "method": {"name": "the phonons' Boltzmann equation with three-phonon, four-phonon and isotope scattering, and wave-like tunnelling between branches, on forces from r²SCAN", "program": "The DFT code, phono3py 4.13 and FourPhonon 1.3, with our own scripts for the force constants", "known_error": "In our test of r²SCAN near 300 K on 44 crystals that are bonded in three dimensions, it lay typically 13% above single crystals' measured values and 50% above polycrystals', and one in ten was off by a factor of 2."}, "notes": ["The conductivity is a mean over directions, for the perfect lattice as it is at 0 K, whether or not that survives to this temperature.", "The force constants were fitted to the forces in 108 randomly displaced supercells, with Born charges found by perturbation theory with r²SCAN.", "The strongest bonds set the cubic forces' share, which says little of a loosely held atom.", "The carriers' medians are weighted by the heat that each mode carries, and that of the free path needn't be the product of the other two. These medians follow whichever modes still carry the heat, so more scattering can raise them.", "Branches are counted from the lowest at each wavevector.", "The phonons' mesh has 1,445 wavevectors, and a listed mode's share of the heat is that of all its equivalent wavevectors together. The modes nearest Γ also stand for the longer waves that the mesh misses, so their shares, and those of the lowest frequencies, depend on the mesh.", "Tunnelling between branches is in the conductivity, and is left out of the shares of the heat and of the medians.", "The grains' walls are taken to scatter every phonon. The values by axis within one grain include tunnelling.", "An element's sites are numbered in the order in which the structure lists them.", "Wavevectors q are in the reciprocal axes of the conventional cell.", "The remaining notes are on the crystal's structure and ground state.", "The gap in r²SCAN is typically 20 to 30% too narrow, by our tests."], "structure": {"cell": {"a": 3.247, "c": 10.397}, "sites": [["Mg", "2a", 0, 0, 0], ["Mg", "2b", "1/3", "2/3", 0.2486], ["O", "2a", 0, 0, 0.3087], ["O", "2b", "1/3", "2/3", 0.0591]], "relaxed_in": "r²SCAN", "starting_structure": "a calculated one from the Alexandria database"}, "values": {"conductivity_W_per_m_K": 40, "conductivity_by_axis_W_per_m_K": {"a": 42, "b": 42, "c": 35}, "isotopically_pure_conductivity_W_per_m_K": 42, "conductivity_in_100_nm_grains_W_per_m_K": 30, "conductivity_by_axis_within_one_100_nm_grain_W_per_m_K": {"a": 32, "b": 32, "c": 26}, "frequency_below_which_heat_is_carried_in_100_nm_grains_cm-1": {"50%": 213, "90%": 403}, "percent_of_heat_by_the_lowest_three_branches_in_100_nm_grains": 33, "lattice_thermal_diffusivity_mm2_per_s": 12, "isochoric_heat_capacity_MJ_per_m3_K": 3.2, "heat_carriers": {"median_free_path_nm": 23, "median_speed_km_per_s": 4.6, "median_lifetime_ps": 4.4, "percent_of_heat_capacity_that_carries_half_the_heat": 8.3}, "frequency_below_which_heat_is_carried_cm-1": {"50%": 189, "90%": 376}, "percent_of_heat_by_frequency_cm-1": {"0 to 50": 4, "50 to 100": 15, "100 to 150": 15, "150 to 200": 18, "200 to 250": 17, "250 to 300": 11, "300 to 350": 7, "350 to 400": 5, "400 to 450": 3, "over 450": 5}, "percent_of_heat_by_branch": {"1": 11, "2": 13, "3": 17, "4": 10, "5": 9, "6": 5, "7 to 24": 35}, "modes_that_carry_the_most_heat": [{"branch": 3, "at": "q = (1/17, 0, 0)", "equivalent_wavevectors": 6, "frequency_cm-1": 59, "speed_km_per_s": 8.4, "lifetime_ps": 52, "percent_of_heat": 3.1}, {"branch": 3, "at": "q = (1/17, 0, 1/5)", "equivalent_wavevectors": 12, "frequency_cm-1": 77, "speed_km_per_s": 8.1, "lifetime_ps": 25, "percent_of_heat": 2.4}, {"branch": 2, "at": "q = (1/17, 0, 1/5)", "equivalent_wavevectors": 12, "frequency_cm-1": 46, "speed_km_per_s": 5.3, "lifetime_ps": 35, "percent_of_heat": 1.5}, {"branch": 1, "at": "q = (1/17, 0, 1/5)", "equivalent_wavevectors": 12, "frequency_cm-1": 40, "speed_km_per_s": 4.2, "lifetime_ps": 33, "percent_of_heat": 0.9}, {"branch": 5, "at": "q = (1/17, 0, 2/5)", "equivalent_wavevectors": 12, "frequency_cm-1": 120, "speed_km_per_s": 8.3, "lifetime_ps": 10, "percent_of_heat": 0.8}, {"branch": 2, "at": "q = (2/17, 1/17, 1/5)", "equivalent_wavevectors": 24, "frequency_cm-1": 87, "speed_km_per_s": 4.8, "lifetime_ps": 14, "percent_of_heat": 0.7}, {"branch": 2, "at": "q = (1/17, 0, 0)", "equivalent_wavevectors": 6, "frequency_cm-1": 31, "speed_km_per_s": 4.4, "lifetime_ps": 43, "percent_of_heat": 0.7}, {"branch": 3, "at": "q = (0, 0, 1/5)", "equivalent_wavevectors": 2, "frequency_cm-1": 58, "speed_km_per_s": 9.0, "lifetime_ps": 30, "percent_of_heat": 0.7}], "heat_capacity_weighted_anharmonic_linewidth_percent_of_frequency": 1.1, "cubic_forces_at_classical_thermal_displacements_percent_of_harmonic": 24, "four_phonon_percent_of_heat_carrying_phonons_scattering": 10, "tunnelling_percent_of_conductivity": 1}, "ground_state": {"method": "r²SCAN", "program": "dft", "energy_above_hull_meV_per_atom": 135, "magnetic_order": "none"}, "notes_on_the_results": {"notes": ["The conductivity would be 14% higher without four-phonon scattering, and 11% lower in the relaxation-time approximation.", "Our own correction for the longest sound waves, which phono3py's mesh samples poorly, gives 4% of the conductivity.", "By the fitted force constants, the lowest optical mode at Γ is 117 cm⁻¹, moving the atoms mostly perpendicular to c, with 61% of its kinetic energy on Mg (40% on Mg2 and 21% on Mg1) and 39% on O (22% on O1 and 16% on O2); and the lowest mode of the waves that double the cell, at A, is 66 cm⁻¹, moving the atoms mostly perpendicular to c, with 61% of its kinetic energy on Mg (31% on Mg2 and 30% on Mg1) and 39% on O (20% on O1 and 20% on O2). A mode can be low because its atoms are heavy, so these shares needn't show which atom is held most loosely.", "A separate calculation of its harmonic spectrum, by frozen waves, found no imaginary mode at its own wavevectors.", "The remaining notes are on the crystal's structure and ground state.", "The crystal lies 135 meV per atom above another structure of this formula, a measured one (COD 9006768) in space group Fm-3m."]}, "run_times": {"this_property": ["Drawing of randomly displaced supercells: 1 s on 4 vCPUs (AMD EPYC).", "r²SCAN single point, 110 runs: from 5 s (24 atoms, 16 k-points) to 34 s (40 atoms, 12 k-points) on 4 vCPUs, summing to 37 min.", "r²SCAN single point, 2 runs (40 atoms, 24 k-points): 9 to 13 s each on 16 vCPUs (Intel Xeon).", "r²SCAN DFPT permittivity and Born charges with their ground state (8 atoms, 147 k-points, further k-points of its own for the field's response): 20 s on 4 vCPUs (Intel Xeon).", "phono3py and FourPhonon, phonon Boltzmann transport with three-phonon scattering and randomly sampled four-phonon processes, after a fit of force constants to given forces (8 atoms, 1,445 three-phonon q-points): 3.1 min on 16 vCPUs (AMD EPYC).", "Together these used 3.4 vCPU-hours."]}}